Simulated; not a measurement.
{"formula": "Mg2Cd3Se5", "space_group": "I-4m2", "property": "piezoelectric response", "method": {"name": "r²SCAN+rVV10, from the Berry phases and stresses of strained cells, the Born charges and the vibrations at Γ, at 0 K, with the response to a field in r²SCAN", "program": "dft", "known_error": "In our tests of r²SCAN on three crystals like wurtzite, d₃₃ was 2 to 20% from the measured one, and a soft crystal's coefficients, or those whose electrons' and atoms' parts largely cancel, can be much further off."}, "notes": ["The coefficients are the independent ones of one domain, in Voigt's notation, with x along a and y in the plane of a and b. e is for a held strain, and d for a free crystal.", "The remaining notes are on the crystal's structure and ground state.", "The gap in r²SCAN+rVV10 is typically 20 to 30% too narrow, by our tests."], "structure": {"cell": {"a": 4.27, "c": 30.065}, "sites": [["Mg", "4e", 0, 0, 0.4008], ["Cd", "2a", 0, 0, 0], ["Cd", "4e", 0, 0, 0.1984], ["Se", "2c", 0, 0.5, 0.25], ["Se", "4f", 0, 0.5, 0.0519], ["Se", "4f", 0, 0.5, 0.6466]], "relaxed_in": "r²SCAN+rVV10", "starting_structure": "a calculated one, made by putting other elements into a structure from the Materials Project or the Crystallography Open Database and relaxing it with the learned potential PET-OMat"}, "values": {"largest_longitudinal_e_C_per_m2": 0.27, "largest_longitudinal_d_pC_per_N": 5.9, "largest_shear_d_pC_per_N": 10.8, "size_of_hydrostatic_d_pC_per_N": 0.0, "largest_longitudinal_g_mV_m_per_N": 76.9, "largest_thickness_coupling_k2_percent": 1.1, "largest_shear_thickness_coupling_k2_percent": 3.2, "largest_clamped_film_e31f_C_per_m2": 0.26, "largest_harvesting_figure_GPa": 0.9, "e_C_per_m2": {"e15": -0.22, "e31": -0.25}, "d_pC_per_N": {"d15": -9.8, "d31": -5.4}, "elastic_constants_GPa": {"C11": 78.7, "C12": 33.1, "C13": 46.9, "C33": 62.6, "C44": 22.7, "C66": 8.8}}, "ground_state": {"method": "r²SCAN+rVV10", "program": "dft", "energy_above_hull_meV_per_atom": 12, "magnetic_order": "none"}, "notes_on_the_results": {"notes": ["The longitudinal e is largest in size along (x, y, z) = (0.82, 0.00, 0.58), at −0.27 C/m². Of that, +0.63 comes from the electrons with the atoms held, and −0.90 from the atoms' shifts.", "A plate's most nearly longitudinal thickness vibration has a coupling k² of up to 1.1%, with the plate's normal along (x, y, z) = (0.81, 0.00, 0.58). Along it, the static permittivity with the cell held is 8.3, and the stiffness against stretching is 83 GPa. A shear thickness vibration's k² is up to 3.2%, with the normal along (x, y, z) = (0.50, 0.50, 0.71).", "In a film that its substrate holds in the plane, the transverse coefficient e₃₁,f, which is the charge on its faces for a stretch in the plane, is up to 0.26 C/m² in size, with the film's normal along (x, y, z) = (0.82, 0.00, 0.58). The harvesting figure e₃₁,f²/ε is up to 0.9 GPa, with the normal along (x, y, z) = (0.82, 0.00, 0.58), where the film's relative permittivity is 8.4.", "In size, the largest longitudinal d is 5.9 pC/N, along (x, y, z) = (0.82, 0.00, 0.58). The largest voltage coefficient g of a plate with electrodes on its faces, which is d over the free crystal's permittivity, both along its normal, is 76.9 mV m/N, along (x, y, z) = (0.81, 0.00, 0.58). The largest shear coefficient of any cut is 10.8 pC/N in size, with the field along c, and the shear in the plane normal to the field. The crystal isn't polar, so an equal pressure on all sides gives no polarisation."]}, "run_times": {"this_property": ["r²SCAN+rVV10 finite-difference Γ-point phonons with their ground state (10 atoms, 81 k-points): 5.5 min on 16 vCPUs (AMD EPYC).", "r²SCAN DFPT permittivity and Born charges with their ground state (10 atoms, 81 k-points, 400-point k-mesh for the field's response in a reduced basis): 5.5 min on 16 vCPUs (Intel Xeon).", "r²SCAN+rVV10 single point with Berry-phase polarisation, 5 runs (10 atoms, 8×8×8 k-mesh): 64 s to 2.8 min each on 16 vCPUs (AMD EPYC), summing to 9.0 min.", "Together these used 5.3 vCPU-hours."]}}